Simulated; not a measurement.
{"material": "P6₃/mmc BN(0001) on graphene", "what": "A dielectric film's permittivity, and the inverse capacitance of its ideal interface, calculated in r²SCAN+rVV10", "check_against_measurements": "The interface capacitance from this method failed its check against measurements, so it is only an ideal, abrupt interface's and shouldn't be taken for a real device's. On six measured capacitors it did worse than guessing, being about 60 m²/F too low for two of amorphous Al₂O₃, for which sapphire stood in, and from 7 too low to 9 too high for the others. The permittivities were far better than guessing, but also missed the bars that were set beforehand: the static one through a few crystals with soft modes, and the electronic one narrowly.", "cell": {"method": "Both lattices are from r²SCAN+rVV10 in VASP, and the channel is strained to fit the film. This is the pair's smallest fit, whose faces needn't be those that would grow. The learned potential PET-MAD, with D3's dispersion, relaxed 32 placings and chose the endings and how the two lie, on a thicker channel that was then cut to one layer. r²SCAN+rVV10 in our DFT code then relaxed the stack to 0.01 eV/Å, within any symmetry that it nearly had, and with the channel's furthest plane of atoms held where that potential left it. The DFT runs have no spin. It wasn't searched for unstable modes, and nothing tests whether the two would react.", "film": {"bulk_lattice_lengths_A": [2.502, 2.502, 6.471], "atoms": 16, "thickness_between_outer_atoms_A": 22.9, "plane_at_the_interface_before_relaxing": "1 B and 1 N"}, "channel": {"bulk_lattice_lengths_A": [2.456, 2.456, 6.64], "atoms": 2, "thickness_between_outer_atoms_A": 0.0, "plane_at_the_interface_before_relaxing": "2 C", "strain_in_the_plane": "+1.9% and +1.9%"}, "shortest_distance_across": "3.29 Å, from the channel's C to the film's B"}, "definitions": "The permittivity is along the film's normal. For a film of thickness t, 1/C per area is t/(ε ε₀) plus this one interface's inverse capacitance, and a capacitor's other interface adds its own. t counts from where the film would begin if all its atoms had the density of its middle, and each Å by which that plane is moved into the film adds 11.29/ε m²/F. A negative value only means that the film acts thinner than t. The added oxide thickness is the same quantity in Å of SiO₂. The channel's quantum capacitance is left out, and is a further term in series, which can be far larger. Here t counts from 1.66 Å above the channel's highest atom. Our DFT code's own output counts t from the input's dielectric_boundary, midway between the two sides, so it prints another value.", "with_relaxed_ions": {"method": "r²SCAN+rVV10, on 12×12 k-points with 0.026 eV of Fermi–Dirac smearing. A charged sheet over the film draws in 3×10¹² electrons per cm², and the values come from a straight line through the potential's change in the film. The ions relax in its field, at 0 K, with the film free along its normal and in shear but clamped in its plane. Constant forces cancel those that the first relaxation left.", "program": "Our DFT code (PAW, 500 eV)", "known_error": "The permittivity was a median of 4% from measurements at room temperature, on 39 crystals, but four of the five measured above 30 came out 18 to 110% too high. The inverse capacitance failed its check, and in trials on about 40 stacks a thicker film, a tighter relaxation or an electrode's finer k-mesh moved it by up to 0.8 m²/F, but for one that then fell into another structure.", "errors_from_the_lines_bend_and_any_leak_alone": {"permittivity": 0.003, "inverse_capacitance_m2_per_F": 0.05}, "static_permittivity": 3.26, "inverse_interface_capacitance_m2_per_F": 5.7, "added_oxide_thickness_A": 2.0}, "with_frozen_ions": {"method": "r²SCAN+rVV10, on 12×12 k-points with 0.026 eV of Fermi–Dirac smearing. A charged sheet over the film draws in 3×10¹² electrons per cm², and the values come from a straight line through the potential's change in the film. The ions are frozen.", "program": "Our DFT code (PAW, 500 eV)", "known_error": "The permittivity was 5% too high on average, against 36 measured crystals. This inverse capacitance wasn't compared with measurements. A k-mesh twice as fine moved it by up to 0.3 m²/F on ten electrodes. VASP repeated it within 0.5 on five of the six stacks that had a value in both codes.", "errors_from_the_lines_bend_and_any_leak_alone": {"permittivity": 0.002, "inverse_capacitance_m2_per_F": 0.04}, "electronic_permittivity": 2.73, "inverse_interface_capacitance_m2_per_F": 5.8, "added_oxide_thickness_A": 2.0}, "bulk_crystal": {"method": "The dielectric response of the film's bulk crystal in r²SCAN+rVV10, along the film's normal, at 0 K and in a fixed cell", "program": "our DFT code", "known_error": "Against measurements, the electronic value was 5% too high on average (41 crystals). The static one was a median of 5% off (43), but up to 60% too high where a mode is soft, and over three times too high in rutile.", "pressure_at_this_lattice_GPa": -0.4, "static_permittivity": 3.34, "electronic_permittivity": 2.77}, "structure": {"about": "As relaxed above. The first 16 atoms are the film's.", "cell_in_the_plane_A": [[2.502, 0.0], [-1.251, 2.167]], "symbols": "B N B N B N B N B N B N B N B N C C", "positions_A": "-0.01 1.44 32.17; 1.24 0.72 32.18; 1.24 0.72 28.89; -0.01 1.44 28.89; -0.01 1.44 25.62; 1.24 0.72 25.62; 1.24 0.72 22.35; -0.01 1.44 22.35; -0.01 1.44 19.09; 1.24 0.72 19.09; 1.24 0.72 15.82; -0.01 1.44 15.82; -0.01 1.44 12.56; 1.24 0.72 12.56; 1.24 0.72 9.29; -0.01 1.44 9.29; 2.49 0.00 6.00; 1.24 0.72 6.00"}, "run_times": ["structure search with the learned potential PET-MAD and D3 (24 atoms): 68 s on 16 vCPUs (Intel Xeon).", "r²SCAN+rVV10 relaxation of the stack in our DFT code (18 atoms): 15 s on 16 vCPUs (AMD EPYC).", "r²SCAN+rVV10 gating of the stack with frozen ions in our DFT code (18 atoms): 19 s on 16 vCPUs (AMD EPYC).", "r²SCAN+rVV10 gating of the stack with relaxed ions in our DFT code (18 atoms): 41 s on 16 vCPUs (AMD EPYC).", "r²SCAN+rVV10 dielectric response of the bulk crystal in our DFT code (4 atoms): 15 s on 16 vCPUs (AMD EPYC)."]}